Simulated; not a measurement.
{"formula": "Dy3Mn3Ga2Si", "space_group": "P-62m", "property": "altermagnetism and spin splitting", "method": {"name": "r²SCAN", "program": "our DFT code", "known_error": "Its classing of a given order agreed with a second analysis for all 137 antiferromagnets in our tests, so it is as sure as the calculated order and structure."}, "notes": ["These values belong to the calculated collinear order, which may well not be the real one, and another order would have others.", "The class leaves out the moments of the 4f electrons that are held in the core, and so holds only while those have no order of their own.", "The remaining notes are on the crystal's structure and ground state.", "Dy is calculated as trivalent, with its 4f electrons held in the core, so their moment and levels are left out. Its PAW file is pslibrary's, regenerated with an added f projector that was set by agreement with VASP.", "r²SCAN can give a metal moments that are too large, or that the real one lacks, and can choose the wrong order.", "r²SCAN's large moments on Mn made several metals' volumes over 5% too large in our tests."], "caution": "The crystal's structure or ground state is in some doubt; see the notes after the results.", "structure": {"cell": {"a": 7.075, "c": 4.137}, "sites": [["Dy", "3f", 0.4165, 0, 0], ["Mn", "3g", 0.7698, 0, 0.5], ["Ga", "2d", "1/3", "2/3", 0.5], ["Si", "1a", 0, 0, 0]], "relaxed_in": "r²SCAN", "starting_structure": "a calculated one from the Materials Project"}, "values": {"is_altermagnet_without_4f_moments": false, "largest_spin_moment_within_a_sphere_without_4f_moments_μB": 3.88}, "ground_state": {"method": "r²SCAN", "program": "our DFT code", "energy_above_hull_meV_per_atom": 28, "magnetic_order_without_4f_moments": "antiferromagnetic"}, "notes_on_the_results": {"notes": ["In the calculated order, spins are opposed in 2/3 of the Mn–Mn pairs at 2.82 Å. The real crystal's pattern can be another.", "It isn't an altermagnet, since a translation takes one spin's atoms to the other's, which makes the two spins' bands the same at every k-point. None of the orders that were searched is one.", "The remaining notes are on the crystal's structure and ground state.", "The crystal lies 28 meV per atom above another structure of this formula, one from the Materials Project in space group P-6.", "A non-collinear magnetic order, of which none was calculated, is likely to be lower.", "In its magnetic order, a distortion strains the crystal by up to 0.6% and shifts atoms by up to 0.03 Å, which is averaged out in the structure that is given."]}}